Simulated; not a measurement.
{"formula": "Mg2Ga5Al2", "space_group": "P-1", "property": "optical response and colour of a metal", "method": {"name": "r²SCAN", "program": "dft", "known_error": "In our tests on 21 metals, its reflectance near 633 nm missed the measured one by 4 percentage points in the median, but by 19 to 28 in copper, TiN and AuAl₂, and in an earlier test by 38 in VN."}, "notes": ["The spectrum is that of independent particles, without local fields or spin–orbit coupling. The free electrons' damping isn't calculated, but taken as 0.1 eV. The transitions between bands are smeared by 0.1 eV, and their lifetimes, which would smooth peaks and dips, are left out.", "A reflectance is a flat surface's at normal incidence, and the colour is that of its mirror reflection in daylight. They and ε are means over polarisations. The film is free-standing and has that mean ε, and the sunlight is AM1.5G. The sphere is far smaller than the wavelength, and a value for a range is a mean over photon energy. The dip is the lowest clear local minimum from 390 to 750 nm, and its place is only rough.", "The lowest plasmon is taken as the first energy at which ε₁ rises through zero with an ε₂ under 2, or under 5 if that zero is sharp. The strongest peak of energy loss can lie far higher. Over 8 eV ε₁ often grazes zero, so the plasmon can be many eV wide, and another zero could have counted. Its energy hasn't been tested against measurement.", "The remaining notes are on the crystal's structure and ground state.", "The crystal's structure is within 0.1 Å of space group C2/m."], "structure": {"cell": {"a": 3.012, "b": 6.376, "c": 9.527, "alpha": 102.92, "beta": 98.91, "gamma": 103.51}, "sites": [["Mg", "2i", 0.3997, 0.698, 0.1023], ["Ga", "1a", 0, 0, 0], ["Ga", "2i", 0.1862, 0.599, 0.7721], ["Ga", "2i", 0.4125, 0.2284, 0.5917], ["Al", "2i", 0.1941, 0.0871, 0.3047]], "relaxed_in": "r²SCAN", "starting_structure": "a calculated one from the Alexandria database"}, "values": {"unscreened_plasma_energy_of_free_electrons_eV": 7.94, "least_unscreened_plasma_energy_over_polarisations_eV": 5.9, "polarisation_of_plasmon_and_onset": "in the direction in which the crystal conducts best", "lowest_plasmon_eV": 13.58, "interband_onset_eV": null, "reflectance_percent": {"450 nm": 80, "550 nm": 76, "633 nm": 79, "650 nm": 79}, "permittivity_at_633_nm": {"ε1": -26, "ε2": 26}, "dip_in_reflectance": {"wavelength_nm": 520, "reflectance_percent": 75}, "interband_ε2": {"0.5 eV": 123, "0.75 eV": 72, "1 eV": 61, "1.25 eV": 49, "1.5 eV": 35, "2 eV": 25, "3 eV": 13, "5 eV": 2.2}, "plasmonic_quality_−ε1/ε2_at_633_nm": 1.0, "colour_CIELAB": {"L*": 90, "a*": 3, "b*": -2, "C*": 4}, "sunlight_absorbed_by_an_opaque_piece_percent": 19, "daylight_through_a_10_nm_film_percent": 13, "width_of_hyperbolic_range_eV": 0.0, "absorption_of_a_small_sphere_in_water_um2_per_um3": {"400 to 700 nm": 6.2, "700 to 1350 nm": 1.8}, "mean_interband_ε2_from_800_to_2500_nm": 62}, "ground_state": {"method": "r²SCAN", "program": "dft", "energy_above_hull_meV_per_atom": 145, "magnetic_order": "none"}, "notes_on_the_results": {"notes": ["The free electrons' plasma energy is 7.94 eV (9.1 along a, 8.4 at 49° from b and 5.9 at 32° from c). The plasmon is given for light polarised in the direction in which the crystal conducts best. With the transitions between bands, the lowest plasmon lies at 13.58 eV, where that polarisation's ε₁ rises through zero and ε₂, with the free electrons' part, is 0.06.", "For light polarised in the direction in which the crystal conducts best, the ε₂ of the transitions between bands is already over 1 at 0.3 eV, the lowest energy that is looked at, so no onset is given. A clear window, in which it stays under 1 just above the plasmon, is looked for only where the plasmon lies under 5 eV.", "At 633 nm, by axis, ε is −39 + 19i along a, −28 + 20i at 40° from b and −11 + 39i at 24° from c. Depending on the polarisation, the reflectance runs from 69 to 87%, a contrast of 19 points by the unrounded values.", "The absorption of a small sphere of it in water has no strong, clear peak between 0.5 and 5 eV, but rises to 51 μm² per μm³ by 5 eV. The sphere's plasmon needs ε₁ near −3.5 and a small ε₂."]}, "run_times": {"this_property": ["r²SCAN single point with independent-particle optics (9 atoms, 392 k-points, 196-point k-mesh for the optics, 98 bands, k·p interpolation between the k-points): 26 s on 16 vCPUs (AMD EPYC)."]}}